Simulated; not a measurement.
{"formula": "C13H9N3O2", "space_group": "P2_1", "property": "band gap under pressure", "method": {"name": "r²SCAN+rVV10, from cells of slightly less and more volume with the shape and atoms relaxed, at 0 K", "program": "dft", "known_error": "In our tests of r²SCAN on nine mostly stiff crystals without moments, the gap's dE/d ln V was on average 1.0 eV from the measured one and its dE/dP 7 meV per GPa, though a soft crystal's error per GPa can be many times that."}, "notes": ["Its molecules, chains or layers are only weakly bound to one another, so the modulus, and any slope per GPa, is rough."], "caution": "The crystal's structure or ground state is in some doubt; see the notes after the results.", "values": {"gap_slope_with_pressure_meV_per_GPa": -112, "gap_slope_with_log_volume_eV": 1.37, "least_direct_gap_slope_with_log_volume_eV": 1.37, "hydrostatic_bulk_modulus_GPa": 12.2}, "structure": {"cell": {"a": 7.477, "b": 7.032, "c": 9.941, "beta": 103.02}, "sites": [["C", "2a", 0.0114, -0.0004, 0.01], ["C", "2a", 0.0281, 0.5874, 0.4214], ["C", "2a", 0.0601, 0.5, 0.3011], ["C", "2a", 0.048, 0.9683, 0.1514], ["C", "2a", 0.1423, 0.9586, 0.9344], ["C", "2a", 0.1623, 0.1318, 0.6115], ["C", "2a", 0.1736, 0.6176, 0.5354], ["C", "2a", 0.2194, 0.9032, 0.2214], ["C", "2a", 0.2333, 0.4325, 0.2936], ["C", "2a", 0.312, 0.8873, 0.0061], ["C", "2a", 0.3468, 0.5583, 0.5263], ["C", "2a", 0.353, 0.8643, 0.1485], ["C", "2a", 0.3752, 0.4658, 0.4073], ["H", "2a", 0.0588, 0.4976, 0.7936], ["H", "2a", 0.1187, 0.5598, 0.0422], ["H", "2a", 0.1522, 0.6873, 0.6276], ["H", "2a", 0.2427, 0.2008, 0.5479], ["H", "2a", 0.2586, 0.3606, 0.2034], ["H", "2a", 0.2485, 0.8797, 0.332], ["H", "2a", 0.4617, 0.5817, 0.6128], ["H", "2a", 0.4869, 0.8089, 0.1983], ["H", "2a", 0.512, 0.4194, 0.4032], ["O", "2a", 0.401, 0.7318, 0.8279], ["O", "2a", 0.3881, 0.3586, 0.0115], ["N", "2a", 0.1063, 1.0008, 0.7932], ["N", "2a", 0.2406, 0.0822, 0.7387], ["N", "2a", 0.4511, 0.8234, 0.9344]], "relaxed_in": "r²SCAN+rVV10", "starting_structure": "a measured one from the Crystallography Open Database"}, "ground_state": {"method": "r²SCAN+rVV10", "program": "dft", "energy_above_hull_meV_per_atom": 371, "band_gap_eV": 1.93, "magnetic_order": "none"}, "notes_on_the_results": {"notes": ["With 2% less and more volume (steps of 0.02 in ln V), and the shape and atoms relaxed, the pressure changes by +0.27 and −0.22 GPa, which is a bulk modulus of 12.2 GPa. Each 1% of volume changes a by 0.18%, b by 0.48% and c by 0.37%, and the angles too.", "The r²SCAN+rVV10 gap changes by −28 meV when squeezed and by +27 meV when stretched, so dE/d ln V is 1.37 eV and dE/dP is −112.3 meV per GPa.", "The least direct gap changes by −28 meV when squeezed and by +27 meV when stretched, so its dE/d ln V is 1.37 eV and its dE/dP is −111.8 meV per GPa.", "The remaining notes are on the crystal's structure and ground state.", "In our tests on crystals of molecules, so narrow a gap in r²SCAN+rVV10 was typically 25 to 40% narrower than HSE06's, which may itself be too narrow."]}, "run_times": {"this_property": ["r²SCAN+rVV10 relaxation in a fixed cell, 9 runs (54 atoms, 72 k-points): from 19 s (3 steps) to 3.6 min (10 steps) on 16 vCPUs, summing to 16 min.", "r²SCAN+rVV10 single point with band energies, 3 runs (54 atoms, bands at 42 k-points): from 28 s (24 k-points) to 40 s (18 k-points) on 16 vCPUs (Intel Xeon), summing to 1.7 min.", "Together these used 4.7 vCPU-hours."]}}